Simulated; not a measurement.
{"formula": "SrAu2Bi3", "space_group": "C2/m", "property": "relaxed structure and formation energy", "method": {"name": "r²SCAN+rVV10", "program": "dft"}, "notes": ["A learned potential took the relaxation's first steps, and DFT finished it. No distortion of lower symmetry was looked for, except any that an order of spins or orbitals brings, so the crystal may be unstable against one.", "The hull is built from a list of measured and predicted phases of these elements, in the same method. Most of those were relaxed by a learned potential and then loosely by DFT, which in a few left the potential's cell as it was.", "In our tests the cohesive energies of 22 transition metals missed by 0.4 eV per atom on average, and a compound carries its elements' errors in proportion.", "Without spin–orbit coupling, which lowers free atoms of Tl, Pb, Bi and Po, the cohesive energy is too high.", "The states at the Fermi level are averaged over about 0.1 eV.", "A label such as Au1 counts that element's sites, in the structure's order.", "The formation energy is relative to fcc Sr (ferromagnetic in r²SCAN+rVV10, unlike the real metal; the moments lower that metal by about 8 meV per Sr atom), fcc Au and rhombohedral Bi.", "Our list of phases has no other structure of this formula, so none was compared."], "structure": {"cell": {"a": 17.593, "b": 4.532, "c": 8.931, "beta": 109.65}, "sites": [["Sr", "4i", 0.1124, 0, 0.0444], ["Au", "4i", 0.2494, 0, 0.8929], ["Au", "4i", 0.4955, 0, 0.8389], ["Bi", "4i", 0.0529, 0, 0.3811], ["Bi", "4i", 0.3149, 0, 0.625], ["Bi", "4i", 0.3532, 0, 0.2473]], "relaxed_in": "r²SCAN+rVV10", "before_relaxation": {"source": "a calculated one from the Alexandria database", "space_group": "C2/m", "cell": {"a": 17.775, "b": 4.6, "c": 9.072, "beta": 109.51}, "sites": [["Sr", "4i", 0.1132, 0, 0.0458], ["Au", "4i", 0.2488, 0, 0.8917], ["Au", "4i", 0.4956, 0, 0.8394], ["Bi", "4i", 0.0508, 0, 0.38], ["Bi", "4i", 0.3144, 0, 0.6194], ["Bi", "4i", 0.3525, 0, 0.253]]}}, "values": {"formation_energy_eV_per_atom": -0.35, "energy_above_hull_meV_per_atom": 75, "cohesive_energy_eV_per_atom": 3.22, "band_gap_eV": 0.0, "states_at_fermi_level_per_eV_per_atom": 0.57, "unenhanced_sommerfeld_coefficient_mJ_per_K2_per_mol_of_atoms": 1.35, "density_g_per_cm3": 10.98, "volume_Å3_per_atom": 27.94, "magnetic_order": "none", "formation_energy_with_spin_orbit_eV_per_atom": -0.348, "band_gap_with_spin_orbit_eV": 0.0, "states_at_fermi_level_with_spin_orbit_per_eV_per_atom": 0.49, "dimensions_of_bonding": 3, "is_polar": false, "nearest_neighbours_Å": {"Au–Au": 2.83, "Au–Bi": 2.91, "Sr–Au": 3.14}, "neighbours": {"Sr": "7 Au at 3.14 to 3.34 Å, 5 Bi (1 at 3.50, 2 at 3.60 and 2 at 3.65 Å) and 1 Sr at 3.76 Å [2 more Bi at 3.93 to 4.01 Å]", "Au1": "4 Bi (2 at 2.91, 1 at 2.98 and 1 at 3.08 Å), 2 Au at 2.96 Å and 3 Sr (1 at 3.14 and 2 at 3.23 Å)", "Au2": "1 Au at 2.83 Å, 4 Bi (2 at 2.93, 1 at 3.01 and 1 at 3.11 Å) and 4 Sr (2 at 3.19 and 2 at 3.34 Å)", "Bi1": "2 Au at 2.93 Å (101° apart), 3 Bi at 3.26 Å and 1 Sr at 3.50 Å [1 more Sr at 3.93 Å]", "Bi2": "2 Au at 2.98 and 3.11 Å, 4 Bi (2 at 3.26 and 2 at 3.45 Å) and 2 Sr at 3.60 Å", "Bi3": "4 Au (2 at 2.91, 1 at 3.01 and 1 at 3.08 Å), 2 Sr at 3.65 Å and 1 Bi at 3.66 Å [1 more Sr at 4.01 Å]"}, "lowest_mixture_of_other_formulas": [{"formula": "SrAuBi", "space_group": "P6_3/mmc", "share_of_atoms": 0.375, "formation_energy_eV_per_atom": -0.83}, {"formula": "Bi", "share_of_atoms": 0.375}, {"formula": "SrAu5", "space_group": "P6/mmm", "share_of_atoms": 0.25, "formation_energy_eV_per_atom": -0.455, "structure_is_from": "the Materials Project"}], "energy_above_that_mixture_meV_per_atom": 75}, "notes_on_the_results": {"notes": ["The values with spin–orbit coupling rest on a further run, with no atom moved. All the others leave it out. The coupling's change in the states at the Fermi level is only rough, above all near a band's edge, since its tetrahedra aren't corrected for the bands' curvature.", "No lower state came from starting with parallel spins."], "on_the_method": {"known_error": "On compounds with a large volume per atom in our tests, it missed measured formation enthalpies by 0.06 eV per atom and volumes by 1.7% on average. Its competing phases and elements may have used any of our builds. Put on one zero, their energies agreed within 0.13 meV per atom in nine of ten, but about one magnetic run in fifty ended in another state."}}, "run_times": {"relaxation_and_ground_state": ["The learned potential PET-MAD, first guess at the structure, which DFT may not use (12 atoms): 13 s on 4 vCPUs (AMD EPYC).", "r²SCAN+rVV10 single point (12 atoms, 36 k-points, spin-polarised): 50 s on 4 vCPUs (Intel Xeon).", "r²SCAN+rVV10 single point, 4 runs (12 atoms): from 6 s (108 k-points, light settings) to 16 s (108 k-points, spin-polarised, light settings) on 16 vCPUs, summing to 45 s.", "r²SCAN+rVV10 relaxation (12 atoms, 135 k-points, 9 steps): 16 s on 16 vCPUs (AMD EPYC).", "r²SCAN+rVV10 single point with band energies (12 atoms, 144 k-points, bands at 204 k-points): 40 s on 16 vCPUs (Intel Xeon).", "r²SCAN+rVV10 single point with density of states (12 atoms, 80 k-points, 640-point k-mesh for the density of states): 27 s on 16 vCPUs (Intel Xeon).", "r²SCAN+rVV10+SOC single point with density of states (12 atoms, 80 k-points, 640-point k-mesh for the density of states): 49 s on 16 vCPUs (AMD EPYC).", "Together these used 51 vCPU-minutes."]}}